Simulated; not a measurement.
{"formula": "Rb2HgMnCl6", "space_group": "Fm-3m", "property": "relaxed structure and formation energy", "method": {"name": "r²SCAN+U+rVV10 (U = 1.7 eV on Mn)", "program": "dft", "known_error": "On oxides and halides with a U in our tests, it missed measured formation enthalpies by 0.03 eV per atom and volumes by 2% on average. Its competing phases and elements may have used any of our builds. Put on one zero, their energies agreed within 0.13 meV per atom in nine of ten, but about one magnetic run in fifty ended in another state."}, "notes": ["A learned potential took the relaxation's first steps, and DFT finished it. No distortion of lower symmetry was looked for, except any that an order of spins or orbitals brings, so the crystal may be unstable against one.", "The values with spin–orbit coupling rest on a further run, with no atom moved and the spins started along c. All the others leave it out.", "The hull is built from a list of measured and predicted phases of these elements, in the same method. Most of those were relaxed by a learned potential and then loosely by DFT, which in a few left the potential's cell as it was.", "The energies of the metals with a U, and of O₂, F₂ and Cl₂, each have a shift that is fitted to measured formation enthalpies.", "The formation energy is relative to bcc Rb, solid Hg, Mn's fitted energy and Cl₂'s fitted energy.", "Our list of phases has no other structure of this formula, so none was compared.", "Its gap is called direct or indirect in the zone of the magnetic cell, which is twice as large as the crystal's primitive cell and folds its bands.", "In our tests on five chlorides and bromides, the gap in r²SCAN with a U was up to 1.5 eV too narrow.", "r²SCAN+U+rVV10 can choose the wrong magnetic order, or give one to a crystal that really has none."], "structure": {"cell": {"a": 10.274}, "sites": [["Rb", "8c", 0.25, 0.25, 0.25], ["Hg", "4a", 0, 0, 0], ["Mn", "4b", 0.5, 0.5, 0.5], ["Cl", "24e", 0.2565, 0, 0]], "relaxed_in": "r²SCAN+U+rVV10 (U = 1.7 eV on Mn)", "before_relaxation": {"source": "a calculated one from the Alexandria database", "space_group": "Fm-3m", "cell": {"a": 10.434}, "sites": [["Rb", "8c", 0.25, 0.25, 0.25], ["Hg", "4a", 0, 0, 0], ["Mn", "4b", 0.5, 0.5, 0.5], ["Cl", "24e", 0.2595, 0, 0]]}}, "values": {"formation_energy_eV_per_atom": -1.646, "energy_above_hull_meV_per_atom": 24, "band_gap_eV": 1.04, "gap_is_direct": true, "least_direct_gap_eV": 1.04, "density_g_per_cm3": 3.91, "volume_Å3_per_atom": 27.11, "magnetic_order": "antiferromagnetic", "kind_of_order_is_decided_in_this_method": true, "net_moment_μB_per_formula_unit": 0.0, "formation_energy_with_spin_orbit_eV_per_atom": -1.642, "band_gap_with_spin_orbit_eV": 1.02, "dimensions_of_bonding": 3, "is_polar": false, "nearest_neighbours_Å": {"Mn–Cl": 2.5, "Hg–Cl": 2.64, "Rb–Cl": 3.63}, "neighbours": {"Rb": "12 Cl at 3.63 Å [RbCl₁₂ cuboctahedron]", "Hg": "6 Cl at 2.64 Å [HgCl₆ octahedron]", "Mn": "6 Cl at 2.50 Å [MnCl₆ octahedron]", "Cl": "1 Mn at 2.50 Å, 1 Hg at 2.64 Å (Mn–Cl–Hg 180°) and 4 Rb at 3.63 Å"}, "lowest_mixture_of_other_formulas": [{"formula": "RbHgCl3", "space_group": "Pnma", "share_of_atoms": 0.5, "formation_energy_eV_per_atom": -1.407, "structure_is_by_analogy": true}, {"formula": "RbMnCl3", "space_group": "P6_3/mmc", "share_of_atoms": 0.5, "formation_energy_eV_per_atom": -1.933, "structure_is_from": "the Materials Project"}], "energy_above_that_mixture_meV_per_atom": 24}, "notes_on_the_results": {"notes": ["Through its 6 Cl, Hg shares corners with 6 Mn. Through its 6 Cl, Mn shares corners with 6 Hg. That count leaves out Rb.", "Occupations of the d shells' natural orbitals, out of 1 for each spin, with U = 1.7 eV on Mn: Mn, majority 1.00 × 3, 0.98 × 2 and minority 0.10 × 2, 0.03 × 3."]}, "run_times": {"relaxation_and_ground_state": ["The learned potential PET-OMat, first guess at the structure, which DFT may not use (10 atoms): 6 s on 4 vCPUs (AMD EPYC).", "r²SCAN+U+rVV10 single point, 6 runs (spin-polarised): from 14 s (10 atoms, 4×4×4 k-mesh, light settings) to 37 s (20 atoms, 32 k-points, light settings) on 4 vCPUs (Intel Xeon), summing to 2.4 min.", "r²SCAN+U+rVV10 single point, 2 runs (20 atoms, spin-polarised): 9 s (32 k-points, light settings) and 13 s (72 k-points) on 16 vCPUs (Intel Xeon).", "r²SCAN+U+rVV10 relaxation (10 atoms, 4×4×4 k-mesh, spin-polarised, 4 steps): 4 s on 16 vCPUs (AMD EPYC).", "r²SCAN+U+rVV10 single point with band energies, 3 runs (20 atoms, spin-polarised): from 13 s (72 k-points, bands at 29 k-points) to 18 s (72 k-points, bands at 3 k-points) on 16 vCPUs, summing to 48 s.", "r²SCAN+U+rVV10+SOC single point with band energies (20 atoms, 18 k-points, bands at 10 k-points): 40 s on 16 vCPUs (Intel Xeon).", "Together these used 40 vCPU-minutes."]}}